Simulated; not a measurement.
{"material": "Pnma PtSi(100) on I4/mmm TiGa₃(101)", "family": "joints between two conductors", "design": {"substrate": "TiGa3", "film": "PtSi", "fit": 1}, "method": "One abrupt interface between two stoichiometric slabs in vacuum, at 0 K, with the film strained to the substrate. Indices are on the axes of each space group's standard setting. Each crystal was relaxed beforehand in r²SCAN+rVV10 in VASP. The learned potential PET-MAD ranked its faces and endings, and with D3 chose the arrangement, and but for magnetic metals and some other magnets set the film's thinning and inner displacements and each slab's far face, which DFT holds as they are. r²SCAN+rVV10 in our DFT code (PAW, 480 eV, dipole correction) relaxed up to 6 Å on each side of the interface, and the same atoms of each slab alone, for up to three pairs of endings. The values are those of the pair with the highest work of separation less the cost of its two cuts, which is the potential's less what the bare slabs gain in DFT.", "check_against_measurements": {"summary": "The works were compared with published values for 30 pairs. The 6 pairs of solid elements, whose values rest on estimated surface energies, were 0.27 J/m² off (root mean square), but the 24 of a metal on a carbide, nitride or boride, mostly measured as liquid drops and then raised by 28% (the median by which the solid metals' calculated surface energies exceed their liquids' measured surface tensions), were 1.3 J/m² too high on average, and their differences hardly beat predicting none (1.15 against 1.26 J/m²). The work functions of 41 faces, nearly all of elements, were 0.31 eV off, and 0.11 eV too low on average. Works between other compounds, and the distance, are unchecked. About a fifth of the library was added after this comparison: most of its magnets, ordered alloys and semimetals, every crystal of over 24 atoms, and those with Pr, Nd or a noble gas.", "properties": {"work of separation": {"bar": "missed, with an error in a change of 1.18 J/m², against a bar of 0.45 and 1.44 for predicting no change", "least_change_taken_as_resolved": "1.45 J/m²"}, "contact potential": {"bar": "missed, with an error in a change of 0.41 eV, against a bar of 0.30 and 0.82 for predicting no change", "least_change_taken_as_resolved": "0.45 eV"}}}, "warnings": ["Nothing tests how far the two crystals would react in time, or whether this interface could be grown. Other faces, endings or oxygen contents can give very different values."], "caution": "Some of these results are doubtful; see the notes after them.", "substrate": {"formula": "TiGa3", "space_group": "I4/mmm", "lattice_lengths_A": [3.751, 3.751, 8.709], "face": "(101)", "cells_in_the_ending": 1, "outer_planes_before_relaxing": "Ga, Ti at 0.9 Å, Ga at 1.7 Å, Ga at 2.6 Å", "on_the_relaxed_bare_face": "each element's outermost atom lies at a depth of 0.0 Å for Ga and 0.8 Å for Ti", "bare_work_function_eV": 4.49}, "film": {"formula": "PtSi", "space_group": "Pnma", "lattice_lengths_A": [5.611, 3.606, 5.932], "face": "(100)", "cells_in_the_ending": 1, "outer_planes_before_relaxing": "Si, Pt₂ at 1.0 Å, Si at 2.0 Å, Si at 2.8 Å", "on_the_relaxed_bare_face": "each element's outermost atom lies at a depth of 0.0 Å for Si and 0.8 Å for Pt", "note": "The lattice lengths are the unstrained crystal's, and the bare levels the strained film's.", "bare_work_function_eV": 5.1}, "fit": "4 cells of PtSi(100) on 5 of TiGa₃(101), with [010] along [1-3-1], in 88.9 Å² and 160 atoms; the film is strained by +3.5% and +0.4% in the plane and −2.0% along its normal", "values": {"work_of_separation_J_per_m2": 3.2, "shortest_distance_across_A": 2.43, "contact_potential_eV": 0.61}, "standard_errors": {}, "definitions": {"work_of_separation_J_per_m2": "The energy to part the interface into two relaxed slabs, with the film still strained.", "shortest_distance_across_A": "The shortest distance between an atom of the substrate and one of the film.", "contact_potential_eV": "The film's work function less the substrate's, on the bare faces that join."}, "search": ["the learned potential PET-MAD, with D3's dispersion, relaxed 32 placings of 2 pairs of endings, and has a work of separation of 3.13 J/m² for this one", "TiGa₃ ends, before relaxing and in one cell of its face, in Ga, Ti at 0.9 Å, Ga at 1.7 Å, Ga at 2.6 Å", "PtSi ends, before relaxing and in one cell of its face, in Si, Pt₂ at 1.0 Å, Si at 2.0 Å, Si at 2.8 Å"], "other_endings": ["in the same DFT with TiGa₃ ending in Ga, Ga at 0.9 Å, Ti at 1.7 Å, Ga at 2.6 Å, which ranks 0.85 J/m² behind: contact potential +0.68 eV and work of separation 2.36 J/m², with a bare work function of 4.42 eV for TiGa₃ and Si–Ga nearest across (its joined cell's furthest atom, of Si, moved 1.70 Å; less sure, for a rearranged joined cell)"], "bonding": "shortest distance across 2.43 Å (Si–Ti, the film's atom first); contacts within 1.17 times their covalent radii and 0.7 Å of both atoms' shortest: Si–Ti 6.7 per nm² at 2.43–2.75 Å, Pt–Ga 11.2 per nm² at 2.48–2.91 Å, Si–Ga 7.9 per nm² at 2.48–2.71 Å, Pt–Ti 4.5 per nm² at 2.96–3.14 Å", "structure": {"cell_A": [[5.626, 4.741, 0.0], [-7.501, 9.482, 0.0], [0.0, 0.0, 40.32]], "symbols": "Ga Ga Ti Ga Ga Ga Ti Ga Ga Ga Ti Ga Ga Ga Ti Ga Ga Ga Ti Ga Ga Ga Ti Ga Ga Ga Ti Ga Ga Ga Ti Ga Ga Ga Ti Ga Ga Ga Ti Ga Ga Ga Ti Ga Ga Ga Ti Ga Ga Ga Ti Ga Ga Ga Ti Ga Ga Ga Ti Ga Ga Ga Ti Ga Ga Ga Ti Ga Ga Ga Ti Ga Ga Ga Ti Ga Ga Ga Ti Ga Si Pt Pt Si Si Pt Pt Si Si Pt Pt Si Si Pt Pt Si Si Pt Pt Si Si Pt Pt Si Si Pt Pt Si Si Pt Pt Si Si Pt Pt Si Si Pt Pt Si Si Pt Pt Si Si Pt Pt Si Si Pt Pt Si Si Pt Pt Si Si Pt Pt Si Si Pt Pt Si Si Pt Pt Si Si Pt Pt Si Si Pt Pt Si Si Pt Pt Si", "substrate_atoms": 80, "positions_from_the_learned_potential_A": [[-1.87, 13.16, 6.87], [-0.0, 11.56, 7.52], [-1.88, 9.74, 8.41], [-1.88, 12.47, 9.38], [0.0, 10.48, 10.16], [-5.63, 8.51, 11.03], [-1.88, 11.26, 11.88], [-1.88, 14.0, 12.74], [-5.63, 7.26, 13.61], [-1.89, 10.03, 14.44], [-1.88, 12.75, 15.35], [-0.02, 10.78, 16.17], [-5.65, 8.75, 17.13], [-1.87, 11.49, 18.03], [-3.83, 9.49, 18.92], [-5.56, 7.34, 19.69], [0.0, 8.42, 6.87], [1.87, 6.82, 7.52], [-0.0, 5.0, 8.41], [-0.0, 7.73, 9.38], [1.88, 5.74, 10.16], [1.87, 8.51, 11.03], [-0.0, 6.51, 11.88], [-0.0, 9.26, 12.74], [1.88, 7.26, 13.61], [0.0, 5.27, 14.43], [-0.02, 8.04, 15.3], [1.91, 6.03, 16.13], [1.87, 8.84, 16.93], [0.06, 6.72, 17.83], [-1.86, 4.77, 18.6], [2.0, 7.49, 19.36], [-3.75, 8.42, 6.87], [-1.88, 6.82, 7.52], [-3.75, 5.0, 8.41], [-3.75, 7.73, 9.38], [-1.87, 5.74, 10.16], [-1.88, 8.51, 11.03], [-3.75, 6.51, 11.88], [-3.75, 9.26, 12.74], [-1.88, 7.26, 13.61], [-3.76, 5.28, 14.43], [-3.77, 8.03, 15.33], [-1.87, 6.09, 16.14], [-1.91, 8.93, 17.01], [-3.79, 6.76, 17.87], [0.09, 9.52, 18.73], [-1.81, 7.58, 19.25], [1.88, 3.68, 6.87], [-3.75, 11.56, 7.52], [-5.63, 9.74, 8.41], [1.88, 2.99, 9.38], [-3.75, 10.48, 10.16], [3.75, 3.77, 11.03], [1.88, 1.77, 11.88], [1.88, 4.52, 12.74], [-3.75, 12.0, 13.61], [-5.62, 9.99, 14.48], [1.89, 3.26, 15.32], [-3.78, 10.75, 16.24], [3.76, 3.99, 17.06], [1.85, 2.03, 17.93], [5.53, 4.77, 18.83], [-3.67, 12.15, 19.78], [-1.87, 3.68, 6.87], [-0.0, 2.08, 7.52], [3.75, 5.0, 8.41], [-1.88, 2.99, 9.38], [0.0, 1.0, 10.16], [-0.0, 3.77, 11.03], [3.75, 6.51, 11.88], [-1.88, 4.52, 12.74], [-0.0, 2.52, 13.61], [3.77, 5.25, 14.46], [-1.86, 3.28, 15.31], [0.02, 1.25, 16.18], [0.02, 4.08, 16.96], [3.81, 6.71, 17.83], [1.85, 4.75, 18.7], [-0.13, 2.95, 19.56], [2.36, 8.65, 33.45], [-1.04, 4.09, 32.65], [4.71, 5.67, 32.55], [1.28, 1.16, 31.72], [3.62, 7.13, 30.94], [-1.46, 4.64, 29.86], [4.98, 5.24, 29.78], [-0.09, 2.74, 28.92], [2.31, 8.65, 28.09], [-1.08, 4.03, 27.12], [4.67, 5.8, 27.08], [1.28, 1.17, 26.11], [3.63, 7.05, 25.32], [-1.44, 4.55, 24.39], [4.98, 5.18, 24.26], [-0.01, 2.76, 23.42], [2.3, 8.63, 22.61], [-1.13, 4.15, 21.63], [-0.34, 1.3, 21.54], [-5.71, 10.61, 20.39], [-1.39, 13.39, 33.45], [-4.79, 8.84, 32.65], [0.96, 10.41, 32.55], [-2.47, 5.9, 31.72], [-0.13, 11.87, 30.94], [-5.22, 9.38, 29.86], [1.23, 9.99, 29.78], [-3.84, 7.48, 28.92], [-1.44, 13.39, 28.09], [-4.83, 8.77, 27.12], [0.92, 10.54, 27.08], [-2.47, 5.91, 26.11], [-0.15, 11.84, 25.34], [-5.21, 9.31, 24.38], [1.22, 9.92, 24.37], [-3.83, 7.42, 23.41], [-1.45, 13.39, 22.45], [-4.76, 8.78, 21.67], [0.81, 10.5, 21.65], [-2.65, 5.81, 20.74], [-0.45, 6.28, 33.45], [1.77, 6.46, 32.65], [1.89, 3.3, 32.55], [4.09, 3.53, 31.72], [0.8, 4.76, 30.94], [1.35, 7.01, 29.86], [2.16, 2.87, 29.78], [2.73, 5.11, 28.92], [-0.51, 6.28, 28.09], [1.74, 6.4, 27.12], [1.86, 3.43, 27.08], [4.09, 3.54, 26.11], [0.81, 4.7, 25.34], [1.37, 6.91, 24.4], [2.23, 2.81, 24.31], [2.75, 5.03, 23.37], [-0.61, 6.29, 22.59], [1.62, 6.42, 21.69], [1.86, 3.38, 21.51], [3.4, 5.12, 20.58], [-4.2, 11.02, 33.45], [-1.98, 11.21, 32.65], [-1.86, 8.04, 32.55], [0.34, 8.27, 31.72], [-2.95, 9.5, 30.94], [-2.4, 11.75, 29.86], [-1.59, 7.61, 29.78], [-1.02, 9.85, 28.92], [-4.26, 11.02, 28.09], [-2.01, 11.14, 27.12], [-1.89, 8.17, 27.08], [0.34, 8.29, 26.11], [-2.96, 9.49, 25.34], [-2.38, 11.7, 24.37], [-1.59, 7.58, 24.4], [-1.04, 9.84, 23.32], [-4.17, 11.03, 22.5], [-1.99, 11.21, 21.55], [-2.02, 8.11, 21.68], [0.24, 8.29, 20.91]], "relaxed_positions_A": [[-1.87, 13.16, 6.87], [-0.0, 11.56, 7.52], [-1.88, 9.74, 8.41], [-1.88, 12.47, 9.38], [0.0, 10.48, 10.16], [-5.63, 8.51, 11.03], [-1.88, 11.26, 11.88], [-1.88, 14.0, 12.74], [-5.63, 7.26, 13.61], [-1.89, 10.02, 14.46], [-1.88, 12.74, 15.35], [-0.0, 10.75, 16.17], [-5.66, 8.75, 17.15], [-1.84, 11.48, 18.0], [-3.83, 9.5, 18.96], [-5.59, 7.31, 19.77], [0.0, 8.42, 6.87], [1.87, 6.82, 7.52], [-0.0, 5.0, 8.41], [-0.0, 7.73, 9.38], [1.88, 5.74, 10.16], [1.87, 8.51, 11.03], [0.0, 6.51, 11.88], [0.0, 9.26, 12.74], [1.88, 7.26, 13.61], [-0.0, 5.28, 14.45], [-0.02, 8.02, 15.33], [1.92, 6.02, 16.15], [1.88, 8.81, 16.96], [0.04, 6.71, 17.86], [-1.85, 4.75, 18.64], [2.0, 7.48, 19.41], [-3.75, 8.42, 6.87], [-1.88, 6.82, 7.52], [-3.75, 5.0, 8.41], [-3.75, 7.73, 9.38], [-1.87, 5.74, 10.16], [-1.88, 8.51, 11.03], [-3.75, 6.51, 11.88], [-3.75, 9.26, 12.74], [-1.88, 7.26, 13.61], [-3.75, 5.28, 14.44], [-3.77, 8.03, 15.34], [-1.88, 6.07, 16.16], [-1.89, 8.89, 17.06], [-3.81, 6.8, 17.89], [0.14, 9.51, 18.79], [-1.82, 7.58, 19.3], [1.88, 3.68, 6.87], [-3.75, 11.56, 7.52], [-5.63, 9.74, 8.41], [1.88, 2.99, 9.38], [-3.75, 10.48, 10.16], [3.75, 3.77, 11.03], [1.88, 1.77, 11.88], [1.88, 4.52, 12.74], [-3.75, 12.0, 13.61], [-5.62, 10.0, 14.48], [1.89, 3.26, 15.34], [-3.76, 10.73, 16.25], [3.76, 4.0, 17.09], [1.84, 2.02, 17.93], [5.52, 4.76, 18.91], [-3.59, 12.13, 19.81], [-1.87, 3.68, 6.87], [-0.0, 2.08, 7.52], [3.75, 5.0, 8.41], [-1.88, 2.99, 9.38], [0.0, 1.0, 10.16], [-0.0, 3.77, 11.03], [3.75, 6.51, 11.88], [-1.88, 4.52, 12.74], [0.0, 2.52, 13.61], [3.76, 5.25, 14.46], [-1.86, 3.27, 15.33], [0.02, 1.22, 16.2], [0.02, 4.07, 16.99], [3.81, 6.72, 17.88], [1.83, 4.72, 18.76], [-0.12, 2.96, 19.62], [2.33, 8.66, 33.48], [-1.07, 4.11, 32.68], [4.67, 5.68, 32.58], [1.25, 1.17, 31.76], [3.58, 7.15, 30.98], [-1.5, 4.66, 29.89], [4.94, 5.26, 29.82], [-0.12, 2.76, 28.96], [2.27, 8.66, 28.12], [-1.11, 4.05, 27.16], [4.63, 5.81, 27.12], [1.25, 1.19, 26.15], [3.6, 7.07, 25.36], [-1.48, 4.55, 24.43], [5.0, 5.2, 24.32], [-0.01, 2.78, 23.43], [2.31, 8.63, 22.65], [-1.13, 4.15, 21.67], [-0.38, 1.28, 21.58], [-5.72, 10.68, 20.4], [-1.43, 13.4, 33.48], [-4.83, 8.85, 32.68], [0.92, 10.42, 32.58], [-2.5, 5.91, 31.76], [-0.17, 11.89, 30.98], [-5.25, 9.4, 29.89], [1.19, 10.0, 29.82], [-3.87, 7.5, 28.96], [-1.48, 13.4, 28.12], [-4.86, 8.79, 27.16], [0.88, 10.56, 27.12], [-2.51, 5.93, 26.15], [-0.18, 11.85, 25.37], [-5.24, 9.32, 24.43], [1.22, 9.94, 24.42], [-3.85, 7.44, 23.43], [-1.45, 13.39, 22.48], [-4.79, 8.83, 21.69], [0.78, 10.48, 21.71], [-2.69, 5.75, 20.73], [-0.49, 6.29, 33.48], [1.74, 6.48, 32.68], [1.86, 3.31, 32.58], [4.06, 3.54, 31.76], [0.77, 4.78, 30.98], [1.31, 7.03, 29.89], [2.13, 2.89, 29.82], [2.69, 5.13, 28.96], [-0.54, 6.29, 28.12], [1.7, 6.42, 27.16], [1.82, 3.44, 27.12], [4.06, 3.56, 26.15], [0.77, 4.71, 25.38], [1.33, 6.92, 24.47], [2.22, 2.83, 24.36], [2.76, 5.05, 23.42], [-0.6, 6.29, 22.59], [1.66, 6.45, 21.76], [1.83, 3.41, 21.56], [3.38, 5.08, 20.6], [-4.24, 11.03, 33.48], [-2.01, 11.22, 32.68], [-1.89, 8.05, 32.58], [0.31, 8.28, 31.76], [-2.98, 9.52, 30.98], [-2.44, 11.77, 29.89], [-1.62, 7.63, 29.82], [-1.06, 9.87, 28.96], [-4.29, 11.03, 28.12], [-2.05, 11.16, 27.16], [-1.93, 8.18, 27.12], [0.31, 8.3, 26.15], [-2.99, 9.49, 25.37], [-2.42, 11.7, 24.43], [-1.59, 7.57, 24.43], [-1.06, 9.82, 23.37], [-4.2, 11.07, 22.54], [-2.02, 11.24, 21.65], [-2.06, 8.06, 21.72], [0.2, 8.28, 20.94]], "largest_force_eV_per_A": 0.036}, "notes_on_the_results": {"warnings": ["The joined cell has rearranged, moving an atom of Si in PtSi by 1.7 Å, and another search could end elsewhere."]}, "run_times": ["structure search with the learned potential PET-MAD and D3 (160 atoms): 275 s on 16 vCPUs (Intel Xeon).", "r²SCAN+rVV10 relaxation of a slab in our DFT code, 5 runs (80 to 160 atoms): 45 to 446 s each on 16 vCPUs (AMD EPYC, Intel Xeon).", "r²SCAN+rVV10 single point of a slab in our DFT code, 2 runs (160 atoms): 175 s each on 60 vCPUs (AMD EPYC).", "r²SCAN+rVV10 single point of a slab in our DFT code, 3 runs (80 atoms): 78 to 191 s each on 16 vCPUs (AMD EPYC, Intel Xeon)."]}